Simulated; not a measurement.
{"formula": "NaYTe4O10", "space_group": "P4_2/nbc", "property": "the gap in a hybrid whose share of exact exchange follows the crystal's screening", "method": {"name": "a dielectric-dependent hybrid, starting from the crystal as relaxed in r²SCAN", "program": "dft", "run_in": "DD-r²SCANH with spin–orbit coupling", "in_general": "DD-r²SCANH is r²SCAN with a share 1/ε∞ of exact exchange at every range. Elements beyond Ni bring spin–orbit coupling, except beside some lanthanides. Zero-point motion, narrowing wide gaps by up to 1 eV, is omitted. Allowing for both, over 39 solids (Riemelmoser et al., 2026, Nat. Commun. 17, 8323) its mean error was 0.1 eV for gaps under 4.5 eV and 0.4 above. HSE06 rivals it only below 2 eV. The DFT code gives the permittivity and the levels, and our own scripts find the band edges among them.", "caveats": ["This hybrid has no fitted number, but its authors chose r²SCAN as its base by agreement with measured band gaps, and this crystal may have been among those compared."]}, "notes": ["The DFT code calculated the crystal as relaxed in r²SCAN, with no atom moved, in the dielectric-dependent hybrid DD-r²SCANH, which here is r²SCAN with 27.4% exact exchange at every range."], "values": {"band_gap_by_DD-r²SCANH_in_eV": 5.68, "excess_of_the_least_direct_gap_over_the_band_gap_by_DD-r²SCANH_in_eV": 0, "electronic_permittivity_by_r²SCAN": 3.66}, "structure": {"origin_choice": 2, "cell": {"a": 8.987, "c": 13.429}, "sites": [["Na", "4c", 0.25, 0.25, 0.25], ["Y", "4a", 0.25, 0.25, 0], ["Te", "16k", 0.0343, 0.5574, 0.1208], ["O", "8j", 0.5473, 0.5473, 0.25], ["O", "16k", 0.0299, 0.1245, 0.9477], ["O", "16k", 0.0936, 0.1695, 0.3716]], "relaxed_in": "r²SCAN", "starting_structure": "a measured one from the Crystallography Open Database"}, "notes_on_the_results": {"notes": ["That share is the inverse of the electronic permittivity, which by perturbation theory in r²SCAN is 3.66, the mean of the principal values 3.34, 3.34 and 4.29.", "Band gap in DD-r²SCANH, with spin–orbit coupling: 5.68 eV, direct, at Γ. Without the coupling the band gap is 5.72 eV. The change that the coupling makes was found on a coarser k-mesh."]}, "run_times": {"this_calculation": ["r²SCAN DFPT permittivity and Born charges with their ground state (64 atoms, 8 k-points, further k-points of its own for the field's response): 1.8 min on 16 vCPUs (AMD EPYC).", "r²SCAN-based global hybrid single point with band energies, 2 runs (64 atoms, bands at 4 k-points): 3.0 min (4 k-points) and 3.9 min (8 k-points) on 32 vCPUs (AMD EPYC).", "r²SCAN+SOC single point with band energies (64 atoms, 8 k-points, with a search for the band edges over many further k-points): 1.9 min on 16 vCPUs (AMD EPYC).", "r²SCAN-based global hybrid+SOC single point with band energies (64 atoms, 4 k-points, bands at 1 k-point): 32 min on 16 vCPUs (AMD EPYC).", "Together these used 13 vCPU-hours."]}}